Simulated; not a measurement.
{"what": "The least recoil energy that knocks Cl off a surface, as in sputtering and in the ion step of plasma atomic layer etching", "surface": "a rearranged form of amorphous Si₃N₄ with NH₂ and NH, then modified (added HCl: 1 in the cell, or 0.9 per nm²)", "kick": "It's given to the Cl atom, along the outward normal.", "series": "Other records change the material, its ending, the modifier, its coverage, the kicked atoms or the angle.", "method": "Born–Oppenheimer molecular dynamics in plane-wave PAW DFT, with r²SCAN in VASP, a cutoff of 400 eV and no dipole correction. It has Γ alone, Gaussian smearing of 0.08 eV, whose free energy it follows, and the PAW files Cl, H, N and Si.", "search": "The kicked atoms are given one common velocity, and the rest start still, at 0 K. Velocity Verlet moves them on VASP's forces, with no thermostat and a time step that keeps each move under about 0.1 Å. As bonds stretch, the electrons are solved again from spin-polarised starts, and a lower state is taken. A trial near the threshold then goes back to about where that state became the lower. The energy that it still gains is added to the outward motion of the kicked atoms and their ligands. A trial ends once the leading atom has turned back, or has come clear, with whatever it carries, by 2.5 Å more than the covalent radii's sum and at least 4 Å, or by 0.8 Å less once it's over the whole slab and pulled by under 0.2 eV/Å. One that does neither in 1.6 ps or 700 steps, or that nears the slab's next image, counts as not leaving. One that is clear counts as leaving if it has energy to spare. That is its kinetic energy along the normal, less the binding that remains and the numerical drift of the total energy, of which a hot molecule, or one with atoms that weren't kicked, is charged only its rise's share. The binding comes from the slab and the fragment calculated apart, each neutral and as it stands. Kicks are tried until one that takes it off and one that doesn't lie within 6%. That assumes that a stronger kick never does less, which can fail where the atom runs into others or can take them with it. Where that seemed likely, a weaker kick was tried too.", "limits": "This is one site and one direction, and counts only the first flight. What leaves is taken to be neutral, and the electrons stay in their lowest state that was found. Their total spin is free to change, which a real flight may be too quick for, and would then cost more. There are no vibrations, which would spread the threshold, and no spin–orbit coupling, which would lower it for a heavy open-shell atom. It isn't the ion energy at which sputtering begins, since an ion passes on only part of its energy, and that has to be turned outwards.", "check_against_measurements": "Three thresholds in r²SCAN were checked against electron-beam damage. A threshold's largest part is the energy to free an atom, which was checked by 24 elements' cohesive energies, without zero-point or spin–orbit terms. In r²SCAN those are a mean of 0.36 eV (6%) off, and the differences between elements 0.51 eV (25%), of which 94% have the right sign. The three thresholds meet the marks that were set beforehand, and those differences miss theirs, of 20%. Neither check has a surface of this sort, so it's unchecked.", "slab": "ClH₂₉N₄₆Si₃₁, over 116 Å². The slab was cut from a glass that learned NEP potentials quenched from the melt, and that r²SCAN+rVV10 relaxed to zero stress. Its lower part is held, and the cut bonds there are capped with H. The learned PET-MAD-S 1.6 annealed both the glass and the slab's top, and r²SCAN+rVV10 then chose among several forms. This is one patch of 1.2 nm² of one glass, whose sites differ from each other and from other patches'. Its top has tetrahedra that share an edge, which may be unusually reactive. All that, and any count in its name, describes the surface as it was first made. A further search with nothing added, on learned potentials and then in DFT, found a rearranged form, which is the start here. Its energy against the first, in eV a cell, is -0.89 in r²SCAN+rVV10, -1.07 in RPBE and -0.80 in rev-vdW-DF2. Back bonds broken: 3 Si–N. New ones: 2 Si–N. It has 2 more NH and 1 fewer NH₂. Pairs of tetrahedra that share an edge, which may be unusually reactive: 6, against 5 at first. A real surface needn't have this form. The modified layer is the lowest, in r²SCAN+rVV10 in our DFT code, of those that learned potentials proposed after 3,695 trial structures. A plasma leaves a layer that is less ordered, and often thicker. Its lattice is r²SCAN+rVV10's, from our DFT code. Its free atoms were relaxed in r²SCAN in VASP, to a largest force of 0.04 eV/Å.", "threshold_in_r²SCAN": {"eV": 5.87, "between_eV": [5.808, 6.127], "found": "where the spare energy vanishes, by interpolation", "the_Cl_leaves_just_above_it_as": "Cl", "ratio_to_the_frozen_removal_energy": 1.17}, "doubts": ["Some of these results are doubtful; see the notes after them."], "the_kicked_atoms": {"about": "In r²SCAN, before the kick. Bonds are judged by distance, up to 1.25 times the covalent radii's sum, but none is counted between a compound's cations, and only one for an H on a non-metal. Bader's charges scatter by about 0.1 e between like atoms.", "kicked_mass_Da": 35.5, "depth_of_the_Cl_under_the_highest_atom_Å": 0.42, "bonds_to_the_rest_Å": {"Cl–Si": [2.08]}, "Bader_charges_e": {"the_kicked_Cl": -0.79, "mean_of_the_atoms_that_hold_it": {"Si": 3.03}}, "the_slab's_gap_on_these_k_points_eV": 4.18}, "frozen_removal_energy": {"about": "The energy to take the kicked atoms far away with every atom frozen, theirs and the slab's, as single points on the r²SCAN structure. The slab and the free atoms are each neutral, and each the lowest that a few starting spins led to. The other methods start from r²SCAN's electronic states, and only rVV10 has long-range dispersion. Nothing relaxes, so it's more than a desorption energy.", "eV": {"r²SCAN": 5.01, "r²SCAN+rVV10": 5.13, "PBEsol": 5.26, "RPBE": 4.66, "HSE06": 4.99}, "the_methods": "agree that it costs energy", "spread_eV": 0.6, "spread_%_of_r²SCAN's": 11.9, "moments_in_r²SCAN_μB": {"free Cl": 1, "the slab that is left": 1.0}}, "trials_in_r²SCAN": [{"kick_eV": 5.808, "outcome": "Cl comes clear, but would fall back", "after_fs": 70, "steps_calculated": 47, "highest_rise_Å": 2.74, "kinetic_energy_along_the_normal_eV": 1.41, "binding_that_remains_eV": 1.43, "spare_eV": -0.07, "gained_by_changes_of_spin_state_eV": 0.01, "drift_of_the_total_energy_%_of_the_kick": 0.8}, {"kick_eV": 6.127, "outcome": "Cl leaves", "after_fs": 66, "steps_calculated": 44, "highest_rise_Å": 2.73, "kinetic_energy_along_the_normal_eV": 1.75, "binding_that_remains_eV": 1.41, "spare_eV": 0.29, "gained_by_changes_of_spin_state_eV": 0.02, "drift_of_the_total_energy_%_of_the_kick": 0.8}, {"kick_eV": 7.32, "outcome": "Cl leaves", "after_fs": 55, "steps_calculated": 37, "highest_rise_Å": 2.73, "kinetic_energy_along_the_normal_eV": 3.0, "binding_that_remains_eV": 1.31, "spare_eV": 1.63, "gained_by_changes_of_spin_state_eV": 0.02, "drift_of_the_total_energy_%_of_the_kick": 0.7}], "the_slowest_flight_that_left": {"about": "In r²SCAN, after the kick of 6.127 eV. The rise, the kinetic energy and the pull are along the normal, for the centre of mass of the kicked atoms with any ligands that hung on them, less any that have broken away. Their moment is that within the PAW spheres, which hold only part of it.", "columns": ["fs", "rise_Å", "kinetic_energy_eV", "the_cell's_potential_energy_eV", "pull_back_eV_per_Å", "moment_μB"], "rows": [[10.3, 0.57, 5.07, 1.03, 2.55, 0.0], [19.3, 1.02, 3.98, 2.07, 2.25, 0.0], [31.3, 1.54, 2.97, 3.06, 1.67, 0.0], [44.8, 2.04, 2.26, 3.73, 1.15, 0.0], [59.8, 2.54, 1.86, 4.13, 0.63, 0.25]], "hardest_pull_eV_per_Å": 2.55, "at_a_rise_of_Å": 0.57, "as_Cl_comes_clear": {"angle_from_the_normal_deg": 8, "kinetic_energy_of_its_sideways_motion_eV": 0.04, "kinetic_energy_of_the_slab_eV": 0.14, "largest_move_of_an_atom_of_the_slab_Å": 0.37}}, "least_energy_of_a_particle_that_could_give_the_kick": {"about": "By the kinematics of one elastic head-on collision, from the r²SCAN threshold. They hold only for one direct hit from behind the atom, as by an electron that has crossed a thin foil, and aren't thresholds for a plasma's ions.", "an_ion_eV": {"He": 16.1, "Ne": 6.35, "Ar": 5.89, "Kr": 7.03, "Xe": 8.77}, "an_electron_keV": 87.4}, "tests_of_the_method": {"The frozen removal energy in r²SCAN on a shifted 2×2 mesh": {"eV": 5.01, "difference_eV": 0.0, "difference_%": 0.0}}, "structure": {"about": "In Å, with atoms counted from 0.", "cell": [[10.728, 0.0, 0.0], [0.593, 10.854, 0.0], [0.0, 0.0, 23.6]], "symbols": ["Si", "N", "Si", "N", "N", "N", "N", "Si", "N", "Si", "Si", "N", "N", "Si", "N", "Si", "N", "Si", "Si", "Si", "N", "N", "Si", "N", "N", "N", "H", "H", "H", "H", "H", "H", "H", "H", "H", "H", "H", "H", "H", "N", "Si", "Si", "N", "Si", "N", "Si", "N", "N", "Si", "N", "N", "N", "Si", "Si", "Si", "N", "N", "N", "Si", "Si", "N", "N", "N", "Si", "Si", "N", "N", "N", "N", "N", "N", "Si", "Si", "Si", "Si", "Si", "Si", "N", "N", "N", "N", "Si", "N", "Si", "N", "N", "N", "H", "N", "N", "H", "H", "N", "H", "H", "H", "H", "H", "H", "H", "H", "H", "H", "H", "Cl", "H", "H"], "positions": [[1.007, 4.578, 2.898], [3.734, 6.919, 3.282], [5.192, 1.868, 3.478], [8.811, 6.255, 3.483], [3.711, 2.662, 3.536], [5.474, 0.144, 3.553], [0.959, 6.191, 3.706], [7.428, 7.49, 3.714], [8.138, 0.096, 3.828], [2.231, 7.385, 3.867], [4.791, 5.75, 3.882], [10.335, 8.554, 4.019], [1.193, 3.546, 4.276], [10.277, 6.88, 4.401], [3.258, 10.443, 4.433], [10.619, 2.415, 4.501], [6.178, 6.616, 4.522], [6.696, 0.455, 4.708], [2.89, 3.427, 4.774], [9.291, 9.658, 4.783], [6.376, 2.136, 4.84], [7.897, 8.588, 4.904], [8.696, 4.95, 4.914], [9.094, 3.269, 4.985], [3.942, 4.813, 5.137], [2.371, 7.853, 5.543], [3.997, 7.335, 2.398], [3.483, 2.948, 2.589], [6.258, 10.457, 2.727], [11.187, 8.916, 3.608], [8.732, 0.884, 3.606], [2.967, 10.382, 3.474], [10.494, 4.26, 2.169], [2.188, 4.547, 2.0], [5.754, 2.33, 2.18], [6.981, 8.052, 2.418], [1.956, 8.568, 3.009], [5.228, 4.858, 2.786], [10.335, 1.802, 3.178], [0.406, 1.122, 5.474], [2.072, 0.796, 5.538], [3.361, 9.268, 5.648], [9.826, 5.959, 5.782], [7.547, 3.019, 5.844], [7.264, 4.735, 5.885], [6.638, 8.965, 6.052], [4.926, 8.882, 6.175], [2.992, 2.181, 5.983], [6.424, 6.196, 6.213], [9.8, 10.325, 6.358], [7.198, 10.552, 6.382], [2.578, 10.42, 6.762], [4.003, 5.017, 6.849], [10.708, 0.102, 6.96], [2.017, 7.054, 7.144], [6.954, 7.626, 7.123], [5.016, 6.284, 7.236], [2.43, 5.363, 7.387], [8.539, 10.289, 7.551], [10.126, 5.737, 7.43], [8.155, 2.507, 7.383], [11.168, 7.05, 7.809], [0.74, 9.686, 8.276], [3.659, 2.299, 7.585], [4.78, 7.981, 7.69], [10.741, 4.165, 7.808], [4.709, 3.621, 7.489], [8.883, 8.785, 8.455], [4.524, 0.938, 8.143], [3.059, 8.068, 8.099], [10.813, 1.383, 8.163], [10.536, 8.384, 8.733], [4.708, 10.659, 9.339], [9.783, 2.773, 8.134], [7.596, 2.132, 9.007], [1.606, 4.274, 8.49], [7.896, 7.408, 8.54], [8.734, 5.936, 8.398], [2.394, 2.726, 8.69], [5.301, 9.098, 8.955], [7.588, 0.427, 8.912], [2.394, 9.643, 8.324], [2.978, 10.784, 9.456], [1.414, 1.423, 9.329], [-0.06, 7.924, 10.4], [8.989, 2.881, 9.672], [6.273, 2.87, 9.803], [6.555, 3.431, 10.598], [1.409, 4.838, 10.108], [7.031, 7.282, 10.051], [6.505, 6.421, 10.175], [7.644, 7.397, 10.853], [0.89, 1.793, 10.92], [5.909, 11.508, 7.547], [1.238, 1.187, 11.654], [0.978, 2.773, 11.181], [9.485, 2.528, 10.487], [0.726, 5.572, 10.274], [5.436, 2.339, 10.007], [7.536, -0.118, 9.766], [5.277, 3.735, 8.336], [11.599, 7.64, 10.694], [-0.397, 8.617, 11.062], [8.647, 5.258, 9.153], [5.468, 11.051, 11.237], [5.849, 8.641, 9.699], [2.243, 4.999, 10.663]], "held_atoms": [0, 1, 2, 3, 4, 5, 6, 7, 8, 9, 10, 11, 12, 13, 14, 15, 16, 17, 18, 19, 20, 21, 22, 23, 24, 25, 26, 27, 28, 29, 30, 31, 32, 33, 34, 35, 36, 37, 38], "kicked_atoms": [104], "direction_of_the_kick": [0, 0, 1], "moves_of_over_0.2_Å_by_the_end_of_the_trial_at_6.127_eV": {"N 68": [0.02, 0.06, 0.23], "H 90": [0.23, -0.08, 0.15], "H 91": [-0.09, 0.26, 0.03], "H 93": [0.1, 0.1, 0.34], "Cl 104": [-0.19, -0.09, 2.73]}}, "notes_on_the_results": {"doubts": ["At 5.808 eV much binding remained where the trajectory stopped, 1.43 eV (25% of the kick). That usually means that the fragment still shares charge with the slab, which r²SCAN exaggerates. Any further loss to the slab is neglected.", "At 6.127 eV much binding remained where the trajectory stopped, 1.41 eV (23% of the kick). That usually means that the fragment still shares charge with the slab, which r²SCAN exaggerates. Any further loss to the slab is neglected."]}, "run_times": ["r²SCAN relaxation in VASP (107 atoms): 273 s on 32 vCPUs (Intel Xeon).", "single point in VASP (r²SCAN), 7 runs (106 to 107 atoms): 43 to 214 s each on 32 vCPUs (AMD EPYC, Intel Xeon).", "single points of a free atom or molecule in VASP, in several spin states (r²SCAN) (1 atoms): 31 s on 16 vCPUs (AMD EPYC).", "a leg of a r²SCAN trajectory in VASP, 3 runs (107 atoms): 870 to 1,753 s each on 32 vCPUs (AMD EPYC).", "single points in VASP (r²SCAN, r²SCAN+rVV10, PBEsol, RPBE), 2 runs (106 to 107 atoms): 96 to 127 s each on 32 vCPUs (AMD EPYC, Intel Xeon).", "single points of a free atom or molecule in VASP, in several spin states (r²SCAN, r²SCAN+rVV10, PBEsol, RPBE) (1 atoms): 41 s on 16 vCPUs (AMD EPYC).", "r²SCAN single point in VASP, with Bader's charges by critic2 (107 atoms): 99 s on 32 vCPUs (AMD EPYC).", "single points in VASP (r²SCAN, HSE06), 2 runs (106 to 107 atoms): 179 to 313 s each on 32 vCPUs (AMD EPYC, Intel Xeon).", "single points of a free atom or molecule in VASP, in several spin states (r²SCAN, HSE06) (1 atoms): 42 s on 16 vCPUs (Intel Xeon)."]}